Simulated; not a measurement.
{"step": "CH2C(C)CH2* → CH2CC* + CH2*", "face": "Ni₂Al₃(10-11)", "about": "Part of a network of reactions for the thermal atomic layer deposition of Ni2Al3 on itself. The slab was cut from the crystal at rev-vdW-DF2's lattice (a = 4.023, c = 4.895 Å), and is 8.5 Å thick, with its lowest 56% of atoms held and Al outermost. In rev-vdW-DF2 it had the lowest surface energy of 27 endings of 9 low-index faces that aren't polar, each in its smallest cell, at chemical potentials midway between those of the film's equilibria with its two neighbouring solids. In rev-vdW-DF2's tests of this slab with Cl, CO and an adatom, a finer k-mesh than the energies' moved an energy of adsorption by up to 0.01 eV (0.9%), a wider cell (where the site was the same) by 0.01 eV (0.9%), and more held layers by 0.04 eV (2.9%), where the percentages are of those energies' mean size.", "method": "Plane-wave PAW DFT in our DFT code. rev-vdW-DF2 made the structures and vibrations, from starts that learned potentials proposed, and r²SCAN+rVV10, optB88-vdW and RPBE are single points on those structures. optB88-vdW is close kin to rev-vdW-DF2, so their agreement shows little, and RPBE has no dispersion, so it binds large fragments too weakly. A star marks what is adsorbed. Each fragment is alone in its cell on a clean face, where a film that grows is crowded and rough. Energies are electronic, with no zero-point energy unless they say so. The slab is Al60Ni30, with its lowest 50 atoms held, in a cell of 1.21 nm² by 25 Å, with a dipole correction. Its k-mesh is 2×2 shifted for structures and 3×3 for energies, which are extrapolated from a Gaussian smearing of 0.2 eV. Each energy had a search for lower electronic states. rev-vdW-DF2's also tested for a magnet, and the other methods have spin only where it found one. Wavenumbers are with the slab held still, so by the reduced mass the stretch of a bond to one of its atoms is too low, by up to about half where that atom is much the lighter. Reactants and products are each at their lowest found, and apart, from runs that aren't among those timed here. Atoms count as bonded within 1.22 times the sum of their covalent radii plus 0.1 Å, and hollows of different stacking aren't told apart.", "search": "The learned potential PET-MAD began 18 scans and 40 guesses with the bonds half made, and refined the lowest, which it also tried at 24 other places. Another learned potential climbed from 32 copies of the lowest tops. DFT tried 4 of the lowest paths, and a lower one may exist. Moves between sites and conformers are taken to be faster than the step. One calculator jumped between all these structures, which is the likely cause of any warning on its trajectory's energy.", "known_errors": ["Against 15 barriers of small molecules on Ru, Rh, Ir and NiAl, derived from measurements (three are those of functionals that match molecular beams, one of them RPBE), the mean absolute error was 0.41 eV (46% of the mean size) in rev-vdW-DF2, 0.50 (55%) in r²SCAN+rVV10, 0.35 (39%) in optB88-vdW and 0.16 (18%) in RPBE. On average rev-vdW-DF2 put the 7 from the gas 0.56 eV (77%) too low, the 5 splittings on the surface 0.29 eV (31%) too low and the 3 recombinations 0.28 eV (22%) too high. In rev-vdW-DF2, 29 differences between them of over 0.2 eV (0.87 on average) were 58% off, and 86% had the right sign. So rev-vdW-DF2 missed our pass mark (0.2 eV and 25%, with differences under 50% off and 85% right in sign). RPBE met it. Trends between faces are barely tested. No measured case had a halogen, a precursor or a large ligand, or was on Mo or a silicide.", "A random 162 steps were searched again on PET-MAD alone, about three times as hard and from another seed. In rev-vdW-DF2 its top was over 0.1 eV lower (about 14% of a typical barrier) in 24, and that much higher in 11. Only 10 of the lower ones were converged saddles that lead to the products, and those were at most 0.5 eV lower.", "As a test of the program alone, VASP made r²SCAN+rVV10 single points on the same structures for 1099 steps of smaller fragments without spin. Its barriers differed from our DFT code's by a mean 0.004 eV (0.6% of their mean size), and by at most 0.03."], "outcome": "The top is a saddle that was converged on DFT's forces, with a negative curvature along its mode. DFT relaxations from its two sides gave the structures before and after it. Those could stop at 0.05 eV/Å, so either may be a shelf and no true minimum.", "top_above_the_reactants_eV": {"rev-vdW-DF2": 1.56, "r²SCAN+rVV10": 1.65, "optB88-vdW": 1.52, "RPBE": 1.43, "range": "0.22 eV, 14% of their mean size (0.13 eV without RPBE)"}, "reaction_energy_eV": {"rev-vdW-DF2": 0.29, "r²SCAN+rVV10": 0.34, "optB88-vdW": 0.19, "RPBE": 0.22, "range": "0.15 eV, 58% of their mean size (0.15 eV without RPBE)", "signs": "agree"}, "rates": {"about": "By transition-state theory, at kT/h over the highest in free energy of the top and the two sides, with no tunnelling, diffusion or count of equivalent paths. Where two fragments meet, a constant is per site, and is to be multiplied by both coverages. The adsorbate's atoms vibrate harmonically on a rigid slab, with imaginary modes and those under 50 cm⁻¹ raised to that, which understates the entropy of what is loosely bound.", "°C": [200, 300, 400], "forward": {"rev-vdW-DF2_zero_point_change_to_the_top_eV": -0.11, "rev-vdW-DF2_prefactor_over_the_top_at_300_°C_per_s": "4.7e+13", "log10_rate_constant_per_s": {"rev-vdW-DF2": [-1.8, 1.0, 2.9], "r²SCAN+rVV10": [-2.9, 0.1, 2.2], "optB88-vdW": [-1.4, 1.3, 3.2], "RPBE": [-0.4, 2.1, 3.9], "range": [2.5, 2.0, 1.7], "range_without_RPBE": [1.5, 1.2, 1.0]}}, "backward": {"rev-vdW-DF2_zero_point_change_to_the_top_eV": -0.03, "rev-vdW-DF2_prefactor_over_the_top_at_300_°C_per_s": "3.6e+13", "log10_rate_constant_per_s": {"rev-vdW-DF2": [0.3, 2.7, 4.3], "r²SCAN+rVV10": [-0.2, 2.3, 4.0], "optB88-vdW": [-0.3, 2.2, 3.9], "RPBE": [0.9, 3.2, 4.8], "range": [1.2, 1.0, 0.9], "range_without_RPBE": [0.6, 0.5, 0.4]}}}, "in_rev-vdW-DF2": {"apart": {"CH2C(C)CH2*": "C to 4 Al; C to 2 Al; C to 1 Al (×2)", "CH2*": "C to 2 Al", "CH2CC*": "C to 3 Al; C to 2 Al; C to 1 Al"}, "along_the_path": {"before": {"eV_against_the_top_on_the_structures_mesh": -1.54, "parting_C2–C3_Å": 1.46, "bonded": "C to 4 Al; C to 2 Al; C to 1 Al (×2)"}, "top": {"eV_against_the_top_on_the_structures_mesh": 0.0, "parting_C2–C3_Å": 2.24, "bonded": "C to 4 Al; C to 1 Al; C to 2 Al"}, "after": {"eV_against_the_top_on_the_structures_mesh": -0.82, "parting_C2–C3_Å": 4.3, "bonded": "C to 4 Al; C to 1 Al; C to 2 Al"}}, "at_the_top": {"bonds_to_the_slab_Å": {"C1–Al(s)": [2.08, 2.1, 2.12, 2.14], "C2–Al(s)": [2.32], "C3–Al(s)": [2.09, 2.1]}, "own_bonds_Å": {"C1–C2": 1.4, "C3–H4": 1.1, "C3–H5": 1.1, "C2–C6": 1.33, "C6–H7": 1.09, "C6–H8": 1.09}, "bader_charge_e": -3.19, "bader_charges_e": {"C1": -1.91, "C2": -0.28, "C3": -1.11, "H4": 0.01, "H5": 0.02, "C6": -0.0, "H7": 0.04, "H8": 0.04}, "work_function_eV": {"clean": 3.87, "with_it": 3.83}, "largest_move_of_a_slab_atom_Å": 0.53, "wavenumbers_cm-1": "273i 59 158 193 260 335 342 431 476 520 574 590 757 812 843 966 1028 1318 1374 1643 2945 3018 3024 3143", "structure_Å": "C1 0.00 0.00 0.89; C2 -0.41 -0.60 2.09; C3 -2.26 -1.84 1.82; H4 -2.00 -2.65 2.53; H5 -2.71 -1.01 2.37; C6 -0.16 -0.72 3.39; H7 0.64 -0.12 3.82; H8 -0.72 -1.38 4.05; Al(s) -1.59 0.95 -0.11; Al(s) 1.64 -1.00 -0.05; Al(s) 1.02 1.61 0.06; Al(s) -1.02 -1.71 0.14; Al(s) -3.59 -2.36 0.29"}}, "run_times": ["a search for a fragment's poses with the learned potential PET-MAD (98 atoms): 655 s on 16 vCPUs (AMD EPYC).", "a search for a step's saddles with the learned potential PET-MAD (98 atoms): 731 s on 16 vCPUs (Intel Xeon).", "rev-vdW-DF2 search for a saddle and its ends in our DFT code, with the learned potential PET-MAD choosing the steps, 2 runs (98 atoms): 533 to 1,013 s each on 16 vCPUs (AMD EPYC, Intel Xeon).", "rev-vdW-DF2 relaxation of a slab in our DFT code (90 atoms): 31 s on 16 vCPUs (AMD EPYC).", "rev-vdW-DF2 single point on a slab in our DFT code, with a search for lower electronic states, 3 runs (90 to 98 atoms): 43 to 650 s each on 16 vCPUs (AMD EPYC, Intel Xeon).", "r²SCAN+rVV10 single point on a slab in our DFT code, with a search for lower electronic states, 2 runs (90 to 98 atoms): 135 to 340 s each on 16 vCPUs (AMD EPYC, Intel Xeon).", "optB88-vdW single point on a slab in our DFT code, with a search for lower electronic states, 2 runs (90 to 98 atoms): 32 to 259 s each on 16 vCPUs (AMD EPYC, Intel Xeon).", "RPBE single point on a slab in our DFT code, with a search for lower electronic states, 2 runs (90 to 98 atoms): 42 to 220 s each on 16 vCPUs (AMD EPYC, Intel Xeon).", "searches for saddles and their ends with a learned potential, and not DFT (98 atoms): 31 s on one shared H100.", "rev-vdW-DF2 force constants of an adsorbate by finite differences in our DFT code, 2 runs (98 atoms): 336 to 469 s each on 16 vCPUs (AMD EPYC, Intel Xeon)."]}